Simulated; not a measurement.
{"material": "P4/mmm TaRu(101) on Fm-3m YB₁₂(110)", "family": "joints between two conductors", "design": {"substrate": "YB12", "film": "TaRu", "fit": 1}, "method": "One abrupt interface between two stoichiometric slabs in vacuum, at 0 K, with the film strained to the substrate. Indices are on the axes of each space group's standard setting. Each crystal was relaxed beforehand in r²SCAN+rVV10 in VASP. The learned potential PET-MAD ranked its faces and endings, and with D3 chose the arrangement, and but for magnetic metals and some other magnets set the film's thinning and inner displacements and each slab's far face, which DFT holds as they are. r²SCAN+rVV10 in our DFT code (PAW, 480 eV, dipole correction) relaxed up to 6 Å on each side of the interface, and the same atoms of each slab alone, for up to three pairs of endings. The values are those of the pair with the highest work of separation less the cost of its two cuts, which is the potential's less what the bare slabs gain in DFT.", "check_against_measurements": {"summary": "The works were compared with published values for 30 pairs. The 6 pairs of solid elements, whose values rest on estimated surface energies, were 0.27 J/m² off (root mean square), but the 24 of a metal on a carbide, nitride or boride, mostly measured as liquid drops and then raised by 28% (the median by which the solid metals' calculated surface energies exceed their liquids' measured surface tensions), were 1.3 J/m² too high on average, and their differences hardly beat predicting none (1.15 against 1.26 J/m²). The work functions of 41 faces, nearly all of elements, were 0.31 eV off, and 0.11 eV too low on average. Works between other compounds, and the distance, are unchecked. About a fifth of the library was added after this comparison: most of its magnets, ordered alloys and semimetals, every crystal of over 24 atoms, and those with Pr, Nd or a noble gas.", "properties": {"work of separation": {"bar": "missed, with an error in a change of 1.18 J/m², against a bar of 0.45 and 1.44 for predicting no change", "least_change_taken_as_resolved": "1.45 J/m²"}, "contact potential": {"bar": "missed, with an error in a change of 0.41 eV, against a bar of 0.30 and 0.82 for predicting no change", "least_change_taken_as_resolved": "0.45 eV"}}}, "warnings": ["Nothing tests how far the two crystals would react in time, or whether this interface could be grown. Other faces, endings or oxygen contents can give very different values."], "substrate": {"formula": "YB12", "space_group": "Fm-3m", "lattice_lengths_A": [7.488, 7.488, 7.488], "face": "(110)", "cells_in_the_ending": 1, "outer_planes_before_relaxing": "B₅, B₅ at 0.9 Å, YB₂ at 1.8 Å, B₅ at 2.7 Å", "on_the_relaxed_bare_face": "each element's outermost atom lies at a depth of 0.0 Å for B and 1.7 Å for Y", "bare_work_function_eV": 5.31}, "film": {"formula": "TaRu", "space_group": "P4/mmm", "lattice_lengths_A": [3.042, 3.042, 3.378], "face": "(101)", "cells_in_the_ending": 1, "outer_planes_before_relaxing": "TaRu, TaRu at 2.3 Å", "on_the_relaxed_bare_face": "each element's outermost atom lies at a depth of 0.0 Å for Ta and 0.3 Å for Ru", "note": "The lattice lengths are the unstrained crystal's, and the bare levels the strained film's.", "bare_work_function_eV": 4.59}, "fit": "3 cells of TaRu(101) on 1 of YB₁₂(110), with [1-1-1] along [1-10], in 39.6 Å² and 88 atoms; the film is strained by +0.5% and −4.9% in the plane and +2.5% along its normal", "values": {"work_of_separation_J_per_m2": 5.1, "shortest_distance_across_A": 2.16, "contact_potential_eV": -0.72}, "standard_errors": {}, "definitions": {"work_of_separation_J_per_m2": "The energy to part the interface into two relaxed slabs, with the film still strained.", "shortest_distance_across_A": "The shortest distance between an atom of the substrate and one of the film.", "contact_potential_eV": "The film's work function less the substrate's, on the bare faces that join."}, "search": ["the learned potential PET-MAD, with D3's dispersion, relaxed 32 placings of 3 pairs of endings, and has a work of separation of 5.71 J/m² for this one", "YB₁₂ ends, before relaxing and in one cell of its face, in B₅, B₅ at 0.9 Å, YB₂ at 1.8 Å, B₅ at 2.7 Å", "TaRu ends, before relaxing and in one cell of its face, in TaRu, TaRu at 2.3 Å"], "other_endings": ["in the same DFT with YB₁₂ ending in YB₂, B₅ at 0.9 Å, B₅ at 1.8 Å, YB₂ at 2.6 Å, which ranks 1.11 J/m² behind: contact potential +1.03 eV and work of separation 4.02 J/m², with a bare work function of 3.56 eV for YB₁₂ and Ta–B nearest across (its joined cell's furthest atom, of Ta, moved 0.43 Å)", "in the same DFT with YB₁₂ ending in B₂, B₃ at 0.9 Å, YB₂ at 1.8 Å, B₅ at 2.6 Å (the cut goes through a plane of B₅, and leaves it partly filled, with B₂), which ranks 1.35 J/m² behind: contact potential −0.42 eV and work of separation 3.97 J/m², with a bare work function of 5.01 eV for YB₁₂ and Ru–B nearest across (its joined cell's furthest atom, of Ta, moved 0.77 Å; less sure, for a rearranged bare slab)"], "bonding": "shortest distance across 2.16 Å (Ta–B, the film's atom first); contacts within 1.17 times their covalent radii and 0.7 Å of both atoms' shortest: Ta–B 35.3 per nm² at 2.16–2.65 Å, Ru–B 15.1 per nm² at 2.26–2.40 Å", "structure": {"cell_A": [[5.295, 0.0, 0.0], [0.0, 7.488, 0.0], [0.0, 0.0, 35.84]], "symbols": "Y B B B B B B B B B B B B Y B B B B B B B B B B B B Y B B B B B B B B B B B B Y B B B B B B B B B B B B Ta Ru Ta Ru Ta Ru Ta Ru Ta Ru Ta Ru Ta Ru Ta Ru Ta Ru Ta Ru Ta Ru Ta Ru Ta Ru Ta Ru Ta Ru Ta Ru Ta Ru Ta Ru", "substrate_atoms": 52, "positions_from_the_learned_potential_A": [[0.01, 0.0, 6.57], [1.75, 3.75, 6.76], [3.56, 3.74, 6.76], [2.62, 0.0, 7.27], [4.44, 2.39, 7.24], [0.85, 5.09, 7.26], [4.44, 5.1, 7.25], [0.85, 2.4, 7.26], [3.56, 1.18, 8.12], [1.74, 6.28, 8.13], [3.56, 6.31, 8.12], [1.74, 1.21, 8.13], [5.28, 3.74, 8.13], [2.65, 3.74, 9.15], [4.45, 0.0, 9.14], [0.86, 0.0, 9.14], [5.29, 3.75, 9.88], [1.77, 6.19, 9.94], [3.53, 1.3, 9.93], [1.76, 1.3, 9.94], [3.53, 6.19, 9.93], [0.89, 5.0, 10.78], [4.4, 2.49, 10.78], [0.89, 2.49, 10.78], [4.4, 5.0, 10.78], [2.65, 0.0, 10.8], [0.02, 0.0, 11.67], [1.82, 3.74, 11.67], [3.54, 3.75, 11.71], [2.58, 0.01, 12.55], [4.43, 2.45, 12.55], [0.93, 4.94, 12.59], [4.44, 5.05, 12.54], [0.92, 2.55, 12.6], [3.57, 1.26, 13.41], [1.82, 6.14, 13.42], [3.59, 6.26, 13.34], [1.82, 1.35, 13.43], [5.19, 3.75, 13.47], [2.7, 3.76, 14.32], [4.57, 0.01, 14.15], [0.98, 7.48, 14.26], [5.16, 3.71, 15.22], [1.8, 6.09, 15.17], [3.69, 0.98, 15.24], [1.84, 1.34, 15.17], [3.68, 6.43, 15.13], [0.98, 4.78, 16.03], [4.56, 2.23, 16.07], [1.01, 2.65, 16.16], [4.63, 5.41, 16.03], [2.49, 7.36, 15.99], [2.84, 5.19, 29.27], [1.96, 0.18, 29.0], [1.08, 6.43, 26.9], [3.73, 6.42, 26.92], [2.79, 5.22, 24.6], [1.91, 0.22, 24.6], [0.99, 6.49, 22.31], [3.63, 6.49, 22.31], [2.76, 5.25, 20.02], [1.88, 0.25, 19.99], [0.99, 6.52, 17.53], [3.65, 6.5, 17.89], [4.61, 0.19, 29.27], [3.72, 2.68, 29.0], [2.84, 1.44, 26.9], [0.2, 1.43, 26.92], [4.55, 0.22, 24.6], [3.67, 2.72, 24.6], [2.75, 1.5, 22.32], [0.1, 1.49, 22.31], [4.49, 0.24, 20.02], [3.62, 2.73, 20.04], [2.77, 1.57, 17.41], [0.16, 1.48, 18.0], [1.08, 2.69, 29.27], [0.2, 5.18, 29.0], [4.61, 3.93, 26.9], [1.96, 3.93, 26.92], [1.02, 2.72, 24.6], [0.14, 5.22, 24.6], [4.52, 4.0, 22.31], [1.87, 4.0, 22.33], [0.99, 2.75, 20.06], [0.12, 5.26, 19.99], [4.5, 3.93, 17.63], [1.87, 3.99, 17.91]], "relaxed_positions_A": [[0.01, 0.0, 6.57], [1.75, 3.75, 6.76], [3.56, 3.74, 6.76], [2.62, 0.0, 7.27], [4.44, 2.39, 7.24], [0.85, 5.09, 7.26], [4.44, 5.1, 7.25], [0.85, 2.4, 7.26], [3.56, 1.18, 8.12], [1.74, 6.28, 8.13], [3.56, 6.31, 8.12], [1.74, 1.21, 8.13], [5.28, 3.74, 8.13], [2.65, 3.74, 9.15], [4.45, 0.0, 9.14], [0.86, 0.0, 9.14], [5.29, 3.75, 9.88], [1.77, 6.19, 9.94], [3.53, 1.3, 9.93], [1.76, 1.3, 9.94], [3.53, 6.19, 9.93], [0.89, 5.0, 10.78], [4.4, 2.49, 10.78], [0.89, 2.49, 10.78], [4.4, 5.0, 10.78], [2.65, 0.0, 10.8], [0.02, 0.0, 11.65], [1.82, 3.74, 11.66], [3.52, 3.75, 11.69], [2.58, 0.01, 12.54], [4.4, 2.49, 12.57], [0.92, 4.93, 12.59], [4.42, 5.02, 12.56], [0.91, 2.56, 12.61], [3.55, 1.28, 13.42], [1.82, 6.13, 13.43], [3.58, 6.24, 13.36], [1.82, 1.36, 13.44], [5.22, 3.75, 13.5], [2.71, 3.75, 14.35], [4.57, 0.02, 14.13], [0.96, 7.48, 14.23], [5.19, 3.73, 15.24], [1.79, 6.12, 15.18], [3.71, 0.97, 15.26], [1.83, 1.31, 15.21], [3.73, 6.46, 15.15], [1.01, 4.8, 16.04], [4.59, 2.24, 16.09], [1.01, 2.6, 16.2], [4.64, 5.4, 16.04], [2.56, 7.35, 16.03], [3.23, 4.93, 29.38], [2.35, -0.07, 29.11], [1.46, 6.17, 27.02], [4.11, 6.17, 27.03], [3.17, 4.96, 24.71], [2.29, -0.03, 24.71], [1.03, 6.49, 22.43], [3.67, 6.49, 22.23], [2.76, 5.28, 20.03], [1.88, 0.27, 20.05], [1.01, 6.53, 17.52], [3.68, 6.49, 17.95], [4.99, -0.06, 29.38], [4.11, 2.42, 29.11], [3.23, 1.18, 27.02], [0.58, 1.18, 27.03], [4.94, -0.03, 24.71], [4.06, 2.46, 24.71], [2.8, 1.49, 22.44], [0.13, 1.5, 22.24], [4.51, 0.27, 20.04], [3.64, 2.76, 20.07], [2.83, 1.57, 17.43], [0.24, 1.48, 18.01], [1.46, 2.43, 29.38], [0.58, 4.92, 29.11], [4.99, 3.68, 27.02], [2.35, 3.67, 27.03], [1.41, 2.46, 24.71], [0.53, 4.96, 24.71], [4.57, 3.99, 22.43], [1.9, 4.01, 22.24], [1.01, 2.77, 20.07], [0.11, 5.27, 20.05], [4.52, 3.94, 17.63], [1.92, 3.98, 17.93]], "largest_force_eV_per_A": 0.078}, "run_times": ["structure search with the learned potential PET-MAD and D3 (88 atoms): 267 s on 16 vCPUs (AMD EPYC).", "r²SCAN+rVV10 relaxation of a slab in our DFT code, 7 runs (36 to 88 atoms): 66 to 516 s each on 16 vCPUs (AMD EPYC, Intel Xeon).", "r²SCAN+rVV10 single point of a slab in our DFT code, 7 runs (36 to 88 atoms): 20 to 220 s each on 16 vCPUs (AMD EPYC, Intel Xeon)."]}